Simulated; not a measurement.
{"formula": "MnNi15Zn4", "space_group": "P4/mmm", "property": "plasma frequency and Fermi velocity", "method": {"name": "r²SCAN", "program": "The DFT code and BoltzTraP2 26.3.1", "known_error": "In our tests on 28 metals, its plasma frequencies missed the measured ones by 13% in the median and were mostly too high, most of all in the magnets Fe and FeSn, at 1.7 and 2.6 times the measured."}, "notes": ["BoltzTraP2 interpolated the bands from 630 irreducible k-points. The sums over the Fermi surface are at 300 K, without spin–orbit coupling. The plasma frequency is Drude's, unscreened. All electrons are taken to have one mean free path λ, which isn't calculated. Correlations that make electrons heavier are left out.", "These are the figures of the magnetic order that is given, and can change much with that order.", "The remaining notes are on the crystal's structure and ground state.", "r²SCAN can give a metal moments that are too large, or that the real one lacks, and can choose the wrong order."], "values": {"plasma_frequency_eV": 4.24, "rms_fermi_velocity_1e5_m_per_s": 3.47, "resistivity_times_mean_free_path_1e-16_ohm_m2": 11.5, "lowest_plasma_frequency_eV": 3.61, "highest_plasma_frequency_eV": 4.52, "resistivity_times_mean_free_path_along_best_axis_1e-16_ohm_m2": 9.89, "resistivity_times_mean_free_path_along_worst_axis_1e-16_ohm_m2": 17.0, "spin_polarisation_of_current_percent": 31}, "structure": {"cell": {"a": 3.539, "c": 17.612}, "sites": [["Mn", "1a", 0, 0, 0], ["Ni", "1c", 0.5, 0.5, 0], ["Ni", "2e", 0, 0.5, 0.5], ["Ni", "2h", 0.5, 0.5, 0.2], ["Ni", "2h", 0.5, 0.5, 0.4001], ["Ni", "4i", 0, 0.5, 0.1004], ["Ni", "4i", 0, 0.5, 0.3003], ["Zn", "2g", 0, 0, 0.2008], ["Zn", "2g", 0, 0, 0.4001]], "relaxed_in": "r²SCAN", "starting_structure": "a calculated one from the Alexandria database"}, "ground_state": {"method": "r²SCAN", "program": "dft", "energy_above_hull_meV_per_atom": 19, "magnetic_order": "ferromagnetic"}, "notes_on_the_results": {"notes": ["The plasma frequency is 4.52 eV in the ab plane and 3.61 along c, with a root mean square of 4.24.", "The resistivity times λ is 9.89 × 10⁻¹⁶ Ω m² in the ab plane and 17.0 along c, with a harmonic mean of 11.5.", "The mean plasma frequency is 3.43 eV for the majority spin and 2.50 eV for the minority spin, which add in squares. In these sums the two spins have 0.16 and 0.47 states per eV and atom, with root-mean-square velocities of 5.52 and 2.37 × 10⁵ m/s. With one relaxation time, the current's spin polarisation is 31%, in favour of the majority spin."]}, "run_times": {"this_property": ["r²SCAN single point with band energies, 13 runs (20 atoms, 1,014 k-points, spin-polarised): from 49 s (bands at 127 k-points) to 95 s (bands at 160 k-points) on 16 vCPUs, summing to 15 min.", "BoltzTraP2, band interpolation and Boltzmann transport, 4 runs (20 atoms, 38 bands): from 15 s (45 irreducible k-points) to 28 s (630 irreducible k-points) on 4 vCPUs (AMD EPYC), summing to 85 s.", "Together these used 4.2 vCPU-hours."]}}